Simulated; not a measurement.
{"formula": "La3Pd2Si3", "space_group": "Cmcm", "property": "optical response and colour of a metal", "method": {"name": "r²SCAN", "program": "dft", "known_error": "In our tests on 21 metals, its reflectance near 633 nm missed the measured one by 4 percentage points in the median, but by 19 to 28 in copper, TiN and AuAl₂, and in an earlier test by 38 in VN."}, "notes": ["The spectrum is that of independent particles, without local fields or spin–orbit coupling. The free electrons' damping isn't calculated, but taken as 0.1 eV. The transitions between bands are smeared by 0.1 eV, and their lifetimes, which would smooth peaks and dips, are left out.", "A reflectance is a flat surface's at normal incidence, and the colour is that of its mirror reflection in daylight. They and ε are means over polarisations. The film is free-standing and has that mean ε, and the sunlight is AM1.5G. The sphere is far smaller than the wavelength, and a value for a range is a mean over photon energy.", "r²SCAN misplaces the f levels of La, so the transitions from or to them are unreliable.", "The lowest plasmon is taken as the first energy at which ε₁ rises through zero with an ε₂ under 2, or under 5 if that zero is sharp. The strongest peak of energy loss can lie far higher. Over 8 eV ε₁ often grazes zero, so the plasmon can be many eV wide, and another zero could have counted. Its energy hasn't been tested against measurement."], "values": {"unscreened_plasma_energy_of_free_electrons_eV": 2.07, "least_unscreened_plasma_energy_over_polarisations_eV": 1.55, "polarisation_of_plasmon_and_onset": "along a", "lowest_plasmon_eV": 13.56, "interband_onset_eV": null, "reflectance_percent": {"450 nm": 42, "550 nm": 43, "633 nm": 45, "650 nm": 45}, "permittivity_at_633_nm": {"ε1": 3.4, "ε2": 14}, "interband_ε2": {"0.5 eV": 43, "0.75 eV": 41, "1 eV": 25, "1.25 eV": 21, "1.5 eV": 17, "2 eV": 14, "3 eV": 11, "5 eV": 8.6}, "colour_CIELAB": {"L*": 72, "a*": 1, "b*": 1, "C*": 2}, "sunlight_absorbed_by_an_opaque_piece_percent": 51, "daylight_through_a_10_nm_film_percent": 32, "width_of_hyperbolic_range_eV": 0.0, "absorption_of_a_small_sphere_in_water_um2_per_um3": {"400 to 700 nm": 16, "700 to 1350 nm": 6.8}, "mean_interband_ε2_from_800_to_2500_nm": 28}, "structure": {"cell": {"a": 4.315, "b": 11.105, "c": 15.661}, "sites": [["La", "4c", 0, 0.0793, 0.25], ["La", "8f", 0, 0.3587, 0.0944], ["Pd", "8f", 0, 0.3527, 0.6173], ["Si", "4c", 0, 0.7879, 0.25], ["Si", "8f", 0, 0.0787, 0.0507]], "relaxed_in": "r²SCAN", "starting_structure": "a calculated one from the Alexandria database"}, "ground_state": {"method": "r²SCAN", "program": "dft", "energy_above_hull_meV_per_atom": 8, "magnetic_order": "none"}, "notes_on_the_results": {"notes": ["The free electrons' plasma energy is 2.07 eV (2.6 along a, 1.9 along b and 1.6 along c). The plasmon is given for light polarised along a, where the crystal conducts best. That polarisation's ε₁ first rises through zero at 0.88 eV, but with an ε₂ of 27 that is too damped to count as a plasmon. The lowest zero that is sharp, or has little loss, is the plasmon at 13.56 eV.", "For light polarised along a, the ε₂ of the transitions between bands is already over 1 at 0.3 eV, the lowest energy that is looked at, so no onset is given. A clear window, in which it stays under 1 just above the plasmon, is looked for only where the plasmon lies under 5 eV.", "At 633 nm, depending on the polarisation, it reflects 44% along a, 44% along b and 46% along c, a contrast of 2 points.", "The absorption of a small sphere of it in water has no strong, clear peak between 0.5 and 5 eV, but rises to 56 μm² per μm³ by 5 eV. The sphere's plasmon needs ε₁ near −3.5 and a small ε₂.", "From 4.44 eV to 5.06 eV, ε₁ is negative for one polarisation and positive for another, and that is the widest of several such stretches. But to count as hyperbolic it has to be larger in size than ε₂ in both, and no such range is 0.05 eV wide. Within that stretch it comes nearest at 4.65 eV, where ε is 0.85 + 9.2i along a, 0.49 + 9.4i along b and −0.87 + 9.7i along c."]}, "run_times": {"this_property": ["r²SCAN single point with independent-particle optics (16 atoms, 160 k-points, 40-point k-mesh for the optics, 279 bands, k·p interpolation between the k-points): 3.6 min on 4 vCPUs (AMD EPYC)."]}}